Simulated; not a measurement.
{"formula": "Ti", "space_group": "P6/mmm", "property": "orbital make-up of the electronic states", "method": {"name": "r²SCAN, with Löwdin's projections of the states", "program": "our DFT code", "known_error": "In our tests on 61 crystals, our DFT code and VASP agreed within 0.05 eV on a centre and 1 point on a share nine times in ten, but another choice of orbitals often changes a share by 10 to 60% of itself, and typically moves a centre by 0.1 eV, or by 0.3 for an early metal's d and 0.7 for a metal's p."}, "notes": ["Our DFT code projects the states on free atoms' orbitals, made orthogonal by Löwdin's method, and our own script averages over energy, so counts and shares are approximate.", "A shell's centre is the mean energy of the middle 80% of its filled states, over all its element's atoms, and its marks are the means around their 10% and 90% points. Its count includes its share of the bonds, so a formally empty shell has one too.", "Energies are from the Fermi level, and states are counted down to −17 eV. A shell may have gaps between its marks, so its centre is a mean and needn't be a level. Weight in a distant band can pull a mark far out, and the centre too.", "Densities of states are of both spins, and are converged to about 5%, except beside narrow peaks and in dips. Those at the Fermi level are averaged over about 0.1 eV, so beside a steep edge they take in its tail.", "The rest of the states lies in shells that aren't named, such as most elements' outer s, or in no orbital, as between the atoms. Most metals' empty p shells aren't projected on, so their neighbours' counts and shares take in part of that weight."], "structure": {"cell": {"a": 4.568, "c": 2.825}, "sites": [["Ti", "1a", 0, 0, 0], ["Ti", "2d", "1/3", "2/3", 0.5]], "relaxed_in": "r²SCAN", "starting_structure": "a calculated one from the Materials Project"}, "values": {"filled_shells": {"Ti 3d": {"electrons_per_atom": 3.0, "centre_eV": -1.37, "lower_mark_eV": -2.6, "upper_mark_eV": -0.4}}, "states_at_the_fermi_level_per_eV_per_atom": 0.74, "mean_states_per_eV_per_atom_in_ranges_from_the_fermi_level": {"−1.5 to 0 eV": 1.26, "−0.3 to 0 eV": 0.61, "0 to 0.3 eV": 1.18, "0 to 1.5 eV": 1.74}, "shares_at_the_fermi_level_percent": {"Ti 3d": 87, "the rest": 13}, "states_at_the_fermi_level_per_eV_per_atom_of_its_element": {"Ti 3d": 0.64}}, "ground_state": {"method": "r²SCAN", "program": "our DFT code", "energy_above_hull_meV_per_atom": 6, "magnetic_order": "none"}, "notes_on_the_results": {"notes": ["Within 1.5 eV of the Fermi level the density of states, per eV and atom and averaged over about 0.1 eV, is highest (3.11) at +1.20 eV. It stays above half of that from +0.98 to +1.43 eV. Within 1.5 eV of the Fermi level it is lowest (0.60) at −0.10 eV.", "The remaining notes are on the crystal's structure and ground state.", "The crystal lies 6 meV per atom above another structure of this formula, one from the Materials Project in space group P6/mmm, which starts out like this one and relaxes to a lower minimum."]}, "run_times": {"this_property": ["Our DFT code, r²SCAN single point with density of states (3 atoms, 1,053 k-points, 6,647-point k-mesh for the density of states): 19 s on 4 vCPUs (Intel Xeon)."]}}